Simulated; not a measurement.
{"formula": "CuInZrS3", "space_group": "P2_1/m", "property": "band gap under pressure", "method": {"name": "r²SCAN, from cells of slightly less and more volume with the shape and atoms relaxed, at 0 K", "program": "dft", "known_error": "In our tests of r²SCAN on nine mostly stiff crystals without moments, the gap's dE/d ln V was on average 1.0 eV from the measured one and its dE/dP 7 meV per GPa, though a soft crystal's error per GPa can be many times that."}, "notes": ["The remaining notes are on the crystal's structure and ground state.", "r²SCAN puts Cu's and Ag's filled d levels too high, so such a compound's gap is typically 0.6 to 1.1 eV too narrow, and can close."], "caution": "Some of these results are doubtful; see the notes after them.", "values": {"gap_slope_with_pressure_meV_per_GPa": null, "gap_slope_with_log_volume_eV": null, "least_direct_gap_slope_with_log_volume_eV": null, "hydrostatic_bulk_modulus_GPa": 38.2}, "structure": {"cell": {"a": 8.5, "b": 3.725, "c": 8.934, "beta": 110.17}, "sites": [["Cu", "2e", 0.0817, 0.25, 0.1022], ["In", "2e", 0.2173, 0.25, 0.75], ["Zr", "2e", 0.6847, 0.25, 0.6633], ["S", "2e", 0.1203, 0.25, 0.3695], ["S", "2e", 0.534, 0.25, 0.3476], ["S", "2e", 0.7865, 0.25, 0.9619]], "relaxed_in": "r²SCAN", "starting_structure": "a calculated one from the Alexandria database"}, "ground_state": {"method": "r²SCAN", "program": "dft", "energy_above_hull_meV_per_atom": 43, "band_gap_eV": 0.64, "magnetic_order": "none"}, "notes_on_the_results": {"notes": ["With 2% less and more volume (steps of 0.02 in ln V), and the shape and atoms relaxed, the pressure changes by +0.80 and −0.73 GPa, which is a bulk modulus of 38.2 GPa. Each 1% of volume changes a by 0.52%, b by 0.19% and c by 0.41%, and the angles too.", "The r²SCAN gap changes by −108 meV when squeezed and by +52 meV when stretched. Those make no single slope. The squeezed side alone gives a dE/d ln V of 5.39 eV and the stretched side 2.59, and neither counts as a result.", "The least direct gap changes by −99 meV when squeezed and by +44 meV when stretched. Those make no single slope. The squeezed side alone gives a dE/d ln V of 4.93 eV and the stretched side 2.20, and neither counts as a result."]}, "run_times": {"this_property": ["r²SCAN relaxation in a fixed cell, 9 runs (12 atoms, 144 k-points): from 10 s (1 step) to 20 s (5 steps) on 16 vCPUs (AMD EPYC), summing to 2.4 min.", "r²SCAN single point with band energies, 3 runs (12 atoms, bands at 62 k-points): from 8 s (100 k-points) to 12 s (84 k-points) on 16 vCPUs, summing to 29 s.", "Together these used 46 vCPU-minutes."]}}